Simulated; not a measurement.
{"formula": "NpFeRh2", "space_group": "P4/mmm", "property": "magnetic ground state among collinear orders", "method": {"name": "r²SCAN", "program": "dft", "known_error": "On compounds of Ce, Yb and the actinides in our tests, it told rightly whether a magnet has a net moment or is an antiferromagnet in 29 of 41, and gave moments to 30 of 43 that have no magnetic order."}, "notes": ["The moments are spins alone, and a site's is that within a sphere whose radius is about 0.4 of its atom's shortest bond.", "The values with spin–orbit coupling rest on a further run, with no atom moved and the spins started along c. All the others leave it out. A small change in an actinide's spin doesn't show that the coupling matters little.", "Moments that are too large can reverse the polarisation's sign, as they do in iron.", "r²SCAN puts the magnetic metals Cr, Fe and Co too low in energy beside many of their compounds, so one that has been made can seem unstable, most of all where that element is among its competing phases.", "A partly filled 5f shell has several states in r²SCAN, and a calculation can end in one that is up to 0.1 eV per atom above the lowest, with another gap and another ranking of the magnetic orders. In our tests, r²SCAN's volumes for metals with moments on uranium, plutonium or americium ran from 6% too small to 15% too large.", "The moments on neptunium are the spins alone, without the orbital moment, which opposes the spin and is usually as large or larger. The real moments on neptunium, and their order, may be quite different, and in many such metals they vanish.", "In our tests r²SCAN made most magnetic metals' net moments too large, a few by over half. A weak moment can be several times too large, and even a large one may not be real.", "DFT can miss strong correlation in the 5f bands of neptunium, so the real states at the Fermi level may be quite different."], "caution": "Some of these results are doubtful; see the notes after them.", "values": {"magnetic_order": "ferrimagnetic", "kind_of_order_is_decided_in_this_method": true, "net_moment_μB_per_formula_unit": 0.4, "magnetisation_T": 0.072, "site_moments_μB": {"Np": -3.08, "Fe": 3.14, "Rh": 0.45}, "spin_polarisation_at_fermi_level_percent": -85, "with_spin_orbit": {"sizes_of_spin_moments_μB": {"Np": 2.86, "Fe": 3.12, "Rh": 0.43}, "net_spin_moment_μB_per_formula_unit": 0.57}, "without_it_on_the_same_k_points": {"sizes_of_spin_moments_μB": {"Np": 3.08, "Fe": 3.14, "Rh": 0.45}, "net_spin_moment_μB_per_formula_unit": 0.41}, "list_of_orders": [{"order": "the ground state's order (spins opposed in all of the Fe–Np pairs at 2.93 Å, none of the Np–Np pairs at 3.75 Å and none at 4.14 Å)", "energy_meV_per_magnetic_atom": 0}, {"order": "spins opposed in all of the Fe–Np pairs at 2.93 Å, all of the Np–Np pairs at 3.75 Å and none at 4.14 Å", "energy_meV_per_magnetic_atom": 132}, {"order": "spins opposed in half of the Fe–Np pairs at 2.93 Å, all of the Np–Np pairs at 3.75 Å and all at 4.14 Å", "energy_meV_per_magnetic_atom": 165}]}, "structure": {"cell": {"a": 4.136, "c": 3.757}, "sites": [["Np", "1a", 0, 0, 0], ["Fe", "1c", 0.5, 0.5, 0], ["Rh", "2e", 0, 0.5, 0.5]], "relaxed_in": "r²SCAN", "starting_structure": "a calculated one from the Alexandria database"}, "ground_state": {"method": "r²SCAN", "program": "dft", "energy_above_hull_meV_per_atom": 32}, "notes_on_the_results": {"notes": ["By their coarse meshes of k-points, the list's energies can be several meV off.", "The polarisation is averaged over about 0.1 eV, and is negative since it favours the minority spin.", "Spins are opposed in all of the Fe–Np pairs at 2.92 Å and in none of the Fe–Fe pairs at 3.76 Å.", "This is the lowest state found from 12 collinear starts. The list's distances and energies, per Np or Fe atom, are from rougher runs with fewer k-points, on the structure relaxed from parallel spins. Some spins of a parallel start turned over by themselves, so there is no relaxed parallel state to compare with. The list leaves out further states, from +173 up."]}}